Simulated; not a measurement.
{"formula": "Cs3HfF7", "space_group": "Cm", "property": "refractive index and optical absorption", "method": {"name": "r²SCAN by independent particles, moved to HSE06's gap, without excitons, local fields, phonons or spin–orbit coupling", "program": "dft", "known_error": "In our tests on 54 crystals with direct gaps over 1.2 eV, it missed the refractive index measured below the gap by 3% on average, while Abbe numbers were about a quarter too high, and absorption near the edge was often only half the measured."}, "notes": ["The onsets rest on HSE06's gap, which is too narrow in such halides, and leave out excitons, which lower a real edge and so take back part of that error. In our tests on five, that gap lay from 1.5 eV under the measured edge of absorption to 0.3 above it.", "The remaining notes are on the crystal's structure and ground state.", "The gap of a halide in r²SCAN is typically 25 to 35% too narrow, by our tests."], "caution": "The crystal's structure or ground state is in some doubt; see the notes after the results.", "structure": {"cell": {"a": 9.888, "b": 9.956, "c": 6.761, "beta": 135.44}, "sites": [["Cs", "2a", 0, 0, 0], ["Cs", "4b", -0.0336, 0.2508, 0.4469], ["Hf", "2a", 0.4817, 0, -0.0485], ["F", "2a", 0.3143, 0, 0.0242], ["F", "2a", 0.6436, 0, -0.1317], ["F", "2a", 0.7495, 0, 0.3717], ["F", "4b", 0.0429, 0.3015, 0.0852], ["F", "4b", 0.288, 0.1207, 0.599]], "relaxed_in": "r²SCAN", "starting_structure": "a calculated one from the Alexandria database"}, "values": {"refractive_index_at_long_wavelengths": 1.5, "electronic_permittivity": 2.26, "refractive_index_at_589_nm": 1.51, "birefringence_at_long_wavelengths": 0.002, "birefringence_at_589_nm": 0.002, "abbe_number": 86, "onset_of_direct_absorption_at_1_per_μm_eV": 8.31, "onset_above_band_gap_eV": 0.71, "onset_of_direct_absorption_at_10_per_μm_eV": 9.53, "direct_absorption_at_589_nm_per_μm": 0, "efficiency_of_an_ideal_solar_cell_0.5_μm_thick_by_direct_absorption_percent": 0.0}, "ground_state": {"method": "r²SCAN", "program": "dft", "energy_above_hull_meV_per_atom": 4, "magnetic_order": "none"}, "notes_on_the_results": {"notes": ["Every transition is moved up by 1.27 eV, which makes the least direct gap 7.65 eV, as in HSE06. The band gap in HSE06 is 7.60 eV, and without phonons nothing is absorbed between the two.", "The transition across r²SCAN's least direct gap, at Γ, is forbidden or nearly so: its Kane energy 2|p|²/m is under 0.01 eV. The first transition at that point whose mean Kane energy is 1 eV or more lies 1.28 eV higher.", "Direct absorption that is under 1 per μm, but can still matter in a thick piece, begins at the least direct gap of 7.65 eV.", "Some polarisation reaches 1 per μm at 8.19 eV, and at 8.82 eV all of them do, a spread of 0.63 eV. The first polarisation lies at 59° from c and the last at 22° from c, 81° apart.", "Up to 15 eV, the mean ε₂, smoothed by 0.1 eV, has peaks of 1.9 at 10.3 eV, 2.1 at 11.0 eV and 2.6 at 12.7 eV.", "The remaining notes are on the crystal's structure and ground state.", "The crystal's relaxation moved far from the starting structure."]}, "run_times": {"this_property": ["HSE06 single point with band energies (11 atoms, 3×3×3 k-mesh, bands at 5 k-points): 19 s on 16 vCPUs (Intel Xeon).", "r²SCAN single point with independent-particle optics (11 atoms, 4×4×4 k-mesh, 105 bands, k·p interpolation between the k-points): 1.7 min on 4 vCPUs (Intel Xeon).", "r²SCAN single point with independent-particle optics (11 atoms, 4×4×4 k-mesh, 1 k-point for the optics, 34 empty bands): 31 s on 4 vCPUs (Intel Xeon).", "Together these used 14 vCPU-minutes."]}}